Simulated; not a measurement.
{"series": "Ions by the loss of Me from AlMe₃₋ₙ(NMe2)ₙ, in the gas", "what_changes": "the number of Me ligands that NMe2 replaces, n", "about": "These values are gathered from the members' own records, and the series may have further members that aren't given here. A pair of members is compared in the methods that have both. The methods disagree on it if two put it in opposite orders, each by more than any stated margin, and it's otherwise too close to tell if one is within that margin. Signs are counted likewise. A percentage is null where the mean size is within the margin. Agreement between methods doesn't show that they're right.", "quantities": [{"quantity": "the threshold at 0 K of dissociative attachment, with the electron on what is lost, in eV", "methods_and_checks": ["A threshold is the least energy that an electron has to bring for the parts at rest, with no barrier or resonance calculated, and a negative one means that the step gives out energy. Single points in PySCF, in a triple-zeta basis with diffuse functions (quadruple zeta for CCSD(T)), on ωB97X-D3(BJ) structures, with a shared spin–orbit shift and, unless the value is vertical, zero-point energy. A member may never have been made. Each ion has the lowest form that any start reached. Other isomers weren't searched for, and may lie lower. Thresholds of attachment aren't checked against measurements."], "members": [{"member": "e⁻ + AlMe3 → AlMe2 + CH3⁻", "ωB97M-V": 3.58, "PBE0-D3(BJ)": 3.45, "r²SCAN-D4": 3.38, "B2GP-PLYP-D3(BJ)": 3.49, "CCSD(T)": 3.49}, {"member": "e⁻ + AlMe2(NMe2) → AlMe(NMe2) + CH3⁻", "ωB97M-V": 3.65, "PBE0-D3(BJ)": 3.49, "r²SCAN-D4": 3.41, "B2GP-PLYP-D3(BJ)": 3.54, "CCSD(T)": 3.51}, {"member": "e⁻ + AlMe(NMe2)2 → Al(NMe2)2 + CH3⁻", "ωB97M-V": 3.69, "PBE0-D3(BJ)": 3.53, "r²SCAN-D4": 3.43, "B2GP-PLYP-D3(BJ)": 3.58, "CCSD(T)": 3.55}], "agreement": {"margin": 0.05, "all methods": {"on_each_member's_sign": {"agree": 3, "disagree": 0}, "on_each_pair's_order": {"agree": 0, "disagree": 0, "too_close_to_tell": 3}}, "PBE0-D3(BJ) against ωB97M-V": {"on_each_member's_sign": {"agree": 3, "disagree": 0}, "on_each_pair's_order": {"agree": 1, "disagree": 0, "too_close_to_tell": 2}, "mean_difference": -0.15, "mean_absolute_difference_as_percent_of_the_mean_size": 4.1, "mean_absolute_difference_in_changes_between_members_as_percent_of_their_mean_size": 27.3}, "r²SCAN-D4 against ωB97M-V": {"on_each_member's_sign": {"agree": 3, "disagree": 0}, "on_each_pair's_order": {"agree": 0, "disagree": 0, "too_close_to_tell": 3}, "mean_difference": -0.233, "mean_absolute_difference_as_percent_of_the_mean_size": 6.4, "mean_absolute_difference_in_changes_between_members_as_percent_of_their_mean_size": 54.5}, "B2GP-PLYP-D3(BJ) against ωB97M-V": {"on_each_member's_sign": {"agree": 3, "disagree": 0}, "on_each_pair's_order": {"agree": 1, "disagree": 0, "too_close_to_tell": 2}, "mean_difference": -0.103, "mean_absolute_difference_as_percent_of_the_mean_size": 2.8, "mean_absolute_difference_in_changes_between_members_as_percent_of_their_mean_size": 18.2}, "CCSD(T) against ωB97M-V": {"on_each_member's_sign": {"agree": 3, "disagree": 0}, "on_each_pair's_order": {"agree": 1, "disagree": 0, "too_close_to_tell": 2}, "mean_difference": -0.123, "mean_absolute_difference_as_percent_of_the_mean_size": 3.4, "mean_absolute_difference_in_changes_between_members_as_percent_of_their_mean_size": 45.5}}}, {"quantity": "the threshold at 0 K of dissociative ionisation, in eV", "methods_and_checks": ["A threshold is the least energy that an electron has to bring for the parts at rest, with no barrier or resonance calculated, and a negative one means that the step gives out energy. Single points in PySCF, in a triple-zeta basis with diffuse functions (quadruple zeta for CCSD(T)), on ωB97X-D3(BJ) structures, with a shared spin–orbit shift and, unless the value is vertical, zero-point energy. A member may never have been made. Each ion has the lowest form that any start reached. Other isomers weren't searched for, and may lie lower. The check that follows covers only the members that are marked as within it. On 16 measured thresholds of dissociative ionisation (of halomethanes, three hydrides and three carbonyls), ωB97M-V is off by a mean of 0.25 eV (2.1%), which passes the limit of 3% that was set beforehand, as do its trends."], "members": [{"member": "e⁻ + AlMe3 → AlMe2⁺ + CH3 + 2 e⁻", "ωB97M-V": 9.62, "PBE0-D3(BJ)": 9.58, "r²SCAN-D4": 9.51, "B2GP-PLYP-D3(BJ)": 9.55, "CCSD(T)": 9.71}, {"member": "e⁻ + AlMe2(NMe2) → AlMe(NMe2)⁺ + CH3 + 2 e⁻", "ωB97M-V": 9.8, "PBE0-D3(BJ)": 9.74, "r²SCAN-D4": 9.67, "B2GP-PLYP-D3(BJ)": 9.69, "CCSD(T)": 9.83}, {"member": "e⁻ + AlMe(NMe2)2 → Al(NMe2)2⁺ + CH3 + 2 e⁻", "ωB97M-V": 9.89, "PBE0-D3(BJ)": 9.83, "r²SCAN-D4": 9.73, "B2GP-PLYP-D3(BJ)": 9.74, "CCSD(T)": 9.87}], "agreement": {"margin": 0.05, "all methods": {"on_each_member's_sign": {"agree": 3, "disagree": 0}, "on_each_pair's_order": {"agree": 2, "disagree": 0, "too_close_to_tell": 1}}, "PBE0-D3(BJ) against ωB97M-V": {"on_each_member's_sign": {"agree": 3, "disagree": 0}, "on_each_pair's_order": {"agree": 3, "disagree": 0}, "mean_difference": -0.0533, "mean_absolute_difference_as_percent_of_the_mean_size": 0.5, "mean_absolute_difference_in_changes_between_members_as_percent_of_their_mean_size": 7.4}, "r²SCAN-D4 against ωB97M-V": {"on_each_member's_sign": {"agree": 3, "disagree": 0}, "on_each_pair's_order": {"agree": 3, "disagree": 0}, "mean_difference": -0.133, "mean_absolute_difference_as_percent_of_the_mean_size": 1.4, "mean_absolute_difference_in_changes_between_members_as_percent_of_their_mean_size": 18.5}, "B2GP-PLYP-D3(BJ) against ωB97M-V": {"on_each_member's_sign": {"agree": 3, "disagree": 0}, "on_each_pair's_order": {"agree": 2, "disagree": 0, "too_close_to_tell": 1}, "mean_difference": -0.11, "mean_absolute_difference_as_percent_of_the_mean_size": 1.1, "mean_absolute_difference_in_changes_between_members_as_percent_of_their_mean_size": 29.6}, "CCSD(T) against ωB97M-V": {"on_each_member's_sign": {"agree": 3, "disagree": 0}, "on_each_pair's_order": {"agree": 2, "disagree": 0, "too_close_to_tell": 1}, "mean_difference": 0.0333, "mean_absolute_difference_as_percent_of_the_mean_size": 0.5, "mean_absolute_difference_in_changes_between_members_as_percent_of_their_mean_size": 40.7}}}, {"quantity": "the threshold at 0 K of dissociative attachment, with the electron on what remains, in eV", "methods_and_checks": ["A threshold is the least energy that an electron has to bring for the parts at rest, with no barrier or resonance calculated, and a negative one means that the step gives out energy. Single points in PySCF, in a triple-zeta basis with diffuse functions (quadruple zeta for CCSD(T)), on ωB97X-D3(BJ) structures, with a shared spin–orbit shift and, unless the value is vertical, zero-point energy. A member may never have been made. Each ion has the lowest form that any start reached. Other isomers weren't searched for, and may lie lower. Thresholds of attachment aren't checked against measurements."], "members": [{"member": "e⁻ + AlMe3 → AlMe2⁻ + CH3", "ωB97M-V": 2.7, "PBE0-D3(BJ)": 2.61, "r²SCAN-D4": 2.53, "B2GP-PLYP-D3(BJ)": 2.64, "CCSD(T)": 2.55}, {"member": "e⁻ + AlMe2(NMe2) → AlMe(NMe2)⁻ + CH3", "ωB97M-V": 2.62, "PBE0-D3(BJ)": 2.52, "r²SCAN-D4": 2.43, "B2GP-PLYP-D3(BJ)": 2.59, "CCSD(T)": 2.5}, {"member": "e⁻ + AlMe(NMe2)2 → Al(NMe2)2⁻ + CH3", "ωB97M-V": 2.46, "PBE0-D3(BJ)": 2.36, "r²SCAN-D4": 2.26, "B2GP-PLYP-D3(BJ)": 2.46, "CCSD(T)": 2.38}], "agreement": {"margin": 0.05, "all methods": {"on_each_member's_sign": {"agree": 3, "disagree": 0}, "on_each_pair's_order": {"agree": 2, "disagree": 0, "too_close_to_tell": 1}}, "PBE0-D3(BJ) against ωB97M-V": {"on_each_member's_sign": {"agree": 3, "disagree": 0}, "on_each_pair's_order": {"agree": 3, "disagree": 0}, "mean_difference": -0.0967, "mean_absolute_difference_as_percent_of_the_mean_size": 3.7, "mean_absolute_difference_in_changes_between_members_as_percent_of_their_mean_size": 4.2}, "r²SCAN-D4 against ωB97M-V": {"on_each_member's_sign": {"agree": 3, "disagree": 0}, "on_each_pair's_order": {"agree": 3, "disagree": 0}, "mean_difference": -0.187, "mean_absolute_difference_as_percent_of_the_mean_size": 7.2, "mean_absolute_difference_in_changes_between_members_as_percent_of_their_mean_size": 12.5}, "B2GP-PLYP-D3(BJ) against ωB97M-V": {"on_each_member's_sign": {"agree": 3, "disagree": 0}, "on_each_pair's_order": {"agree": 2, "disagree": 0, "too_close_to_tell": 1}, "mean_difference": -0.03, "mean_absolute_difference_as_percent_of_the_mean_size": 1.2, "mean_absolute_difference_in_changes_between_members_as_percent_of_their_mean_size": 25.0}, "CCSD(T) against ωB97M-V": {"on_each_member's_sign": {"agree": 3, "disagree": 0}, "on_each_pair's_order": {"agree": 2, "disagree": 0, "too_close_to_tell": 1}, "mean_difference": -0.117, "mean_absolute_difference_as_percent_of_the_mean_size": 4.5, "mean_absolute_difference_in_changes_between_members_as_percent_of_their_mean_size": 29.2}}}]}